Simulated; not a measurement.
{"formula": "BaSe2", "space_group": "C2/m", "property": "orbital make-up of the electronic states", "method": {"name": "r²SCAN+rVV10, with Löwdin's projections of the states", "program": "our DFT code", "known_error": "In our tests on 61 crystals, our DFT code and VASP agreed within 0.05 eV on a centre and 1 point on a share nine times in ten, but another choice of orbitals often changes a share by 10 to 60% of itself, and typically moves a centre by 0.1 eV, or by 0.3 for an early metal's d and 0.7 for a metal's p."}, "notes": ["Our DFT code projects the states on free atoms' orbitals, made orthogonal by Löwdin's method, and our own script averages over energy, so counts and shares are approximate.", "A shell's centre is the mean energy of the middle 80% of its filled states, over all its element's atoms, and its marks are the means around their 10% and 90% points. Its count includes its share of the bonds, so a formally empty shell has one too.", "Energies are from the valence-band top, and states are counted down to −17 eV. A shell may have gaps between its marks, so its centre is a mean and needn't be a level. Weight in a distant band can pull a mark far out, and the centre too.", "The shares of the highest filled and the lowest empty state are means over any states that are degenerate with them. Those within 0.3 eV can differ, since a flatter band nearby can outweigh that state.", "The rest of the states lies in shells that aren't named, such as most elements' outer s, or in no orbital, as between the atoms. Most metals' empty p shells aren't projected on, so their neighbours' counts and shares take in part of that weight.", "The empty d shell of Ba is projected on for the shares, and not for the counts.", "The d shell of Ba is wide enough to take in part of the neighbours' states, so its weight in the filled states can be too high.", "These states are calculated without spin–orbit coupling, which would split Ba 5p and Se 4p."], "caution": "The crystal's structure or ground state is in some doubt; see the notes after the results.", "values": {"filled_shells": {"Ba 5p": {"electrons_per_atom": 6.0, "centre_eV": -12.87, "lower_mark_eV": -13.5, "upper_mark_eV": -12.2}, "Se 4p": {"electrons_per_atom": 4.8, "centre_eV": -2.35, "lower_mark_eV": -5.2, "upper_mark_eV": -0.6}}, "shares_within_0.3_eV_of_the_valence_band_top_percent": {"Se 4p": 93, "Ba 5d": 3, "the rest": 4}, "shares_within_0.3_eV_of_the_conduction_band_bottom_percent": {"Se 4p": 77, "Ba 5d": 10, "the rest": 12}, "shares_of_the_highest_filled_state_percent": {"Se 4p": 96, "the rest": 4}, "shares_of_the_lowest_empty_state_percent": {"Se 4p": 72, "Ba 5d": 17, "the rest": 11}}, "structure": {"cell": {"a": 6.373, "b": 6.24, "c": 5.275, "beta": 114.93}, "sites": [["Ba", "2a", 0, 0, 0], ["Se", "4i", 0.4358, 0, 0.7467]], "relaxed_in": "r²SCAN+rVV10", "starting_structure": "a calculated one from the Alexandria database"}, "ground_state": {"method": "r²SCAN+rVV10", "program": "our DFT code", "energy_above_hull_meV_per_atom": 45, "magnetic_order": "none"}, "notes_on_the_results": {"notes": ["The highest energy at which Ba 5p holds most of the states is −12.10 eV, and the next band begins 0.20 eV above that.", "The remaining notes are on the crystal's structure and ground state.", "The crystal's relaxation began in space group P-1 with 3 atoms in the primitive cell, and ended within 0.03 Å of the higher symmetry of space group C2/m.", "Another structure of this formula, a measured one (COD 7221479) in space group C2/c, lies 35 meV per atom below the crystal.", "At its size, the gap in r²SCAN+rVV10 is typically 20 to 40% too narrow, by our tests, and can be under half the real one."]}, "run_times": {"this_property": ["Our DFT code, r²SCAN+rVV10 single point with density of states, 2 runs (3 atoms, 6×6×6 k-mesh, 2,028-point k-mesh for the density of states): 15 to 16 s each on 16 vCPUs (AMD EPYC).", "Of these, the runs added for the analysis of the shells (methods run: r²SCAN+rVV10) used 4.3 vCPU-minutes.", "Of these, the runs added for the analysis of the band edges (methods run: r²SCAN+rVV10) used 4.0 vCPU-minutes.", "A calculation may also rest on runs that weren't added for it."]}}